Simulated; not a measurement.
{"formula": "BaSr2F6", "space_group": "I4/mmm", "property": "point defect", "of": {"defect": "Sm on Sr's site"}, "method": {"name": "HSE06 supercell at one k-point, with the atoms held where r²SCAN left them after a search in PBEsol, and corrected for its size, with the 4f electrons of Sm held in the core, as many as Sm³⁺ has", "program": "VASP 6.6.1, with our DFT code for the band gap and the permittivities, and pydefect 0.10.1 for the correction", "known_error": "This sort of defect wasn't checked systematically, but donors' levels deeper than 0.1 eV were 0.3 eV from measured ones on average, and anion vacancies' 0.5 eV; any level at which the 4f shell of Sm gains or loses an electron is missing, and so is any charge that needs one."}, "notes": ["Charges from +1 to −1 were calculated, in a supercell of 81 atoms whose images lie 12.5 Å apart. There, at one mean-value k-point, away from Γ, VASP relaxed ten defect structures with PBEsol, and then, with r²SCAN, the best at each charge that the defect held. A relaxation stops, often at its first step in the second functional, once it is predicted to gain under 4 meV more in the first or 8 meV in the second, and that gain is counted. One that runs out of steps may have up to 50 meV left. The size correction (after Kumagai and Oba) uses a static permittivity of 7.1.", "The 4f electrons of Sm are held in the core, so any band edge, level or trapping that they would bring is left out.", "Only the nearest neighbours are listed, so longer bonds may be left out.", "The remaining notes are on the crystal's structure and ground state.", "The gap of a halide in r²SCAN is typically 25 to 35% too narrow, by our tests."], "caution": "Some of these results are doubtful; see the notes after them.", "structure": {"cell": {"a": 4.177, "c": 17.895}, "sites": [["Ba", "2a", 0, 0, 0], ["Sr", "4e", 0, 0, 0.3295], ["F", "4d", 0, 0.5, 0.25], ["F", "8g", 0, 0.5, 0.0904]], "relaxed_in": "r²SCAN", "starting_structure": "a calculated one from the Alexandria database"}, "values": {"host_band_gap_eV": 8.66, "stable_charges": [1, 0], "transition_levels": [{"charges": "+1/0", "above_valence_band_eV": 7.99, "below_conduction_band_eV": 0.67}]}, "ground_state": {"method": "r²SCAN", "program": "our DFT code", "energy_above_hull_meV_per_atom": 14, "magnetic_order": "none"}, "notes_on_the_results": {"notes": ["VASP then ran HSE06 on three of the defect's structures and on the perfect cell, with the atoms held. Those are the states that were stable in r²SCAN or might become so, and the hybrid hasn't tested any other charge. The valence-band top is the perfect cell's highest level, moved by r²SCAN's step from its k-point to the true top, and the gap of 8.7 eV is HSE06's by our DFT code.", "As the Fermi level rises through the gap, the defect's charge goes from +1 to 0. (+1/0) lies 7.99 eV above the valence-band top and 0.67 eV below the conduction-band bottom. No negative state was found to be stable in the gap (though the crossing (0/−1) lies only 0.06 eV inside the conduction band).", "Counting from the valence-band top, the study from r²SCAN's energies, in the same gap, has (+1/0) at 7.81 eV; (0/−1) at 8.55 eV.", "At a charge of +1, it has 8 F at 2.36 Å, where Sr had 8 F at 2.53 Å. At a charge of 0, with one unpaired electron and 34% of the atoms' spin on one Sm, it has 8 F at 2.37 to 2.45 Å, where Sr had 8 F at 2.53 Å.", "HSE06 often makes so wide a gap too narrow, by a few tenths of an eV or, in the widest, by over 2 eV, so levels may lie further from one edge or both than is given, and one just inside the true gap may be missed."]}, "run_times": {"this_property": ["Our DFT code, r²SCAN single point (9 atoms, 64 k-points): 6 s on 4 vCPUs (AMD EPYC).", "Our DFT code, HSE06 single point with band energies (9 atoms, 75 k-points, bands at 4 k-points): 39 s on 16 vCPUs (AMD EPYC).", "Our DFT code, r²SCAN single point with band energies (9 atoms, 147 k-points, bands at 4 k-points): 7 s on 4 vCPUs (AMD EPYC).", "Our DFT code, r²SCAN DFPT Γ-point phonons, permittivity and Born charges with their ground state (9 atoms, 64 k-points, further k-points of its own for the field's response): 15 s on 16 vCPUs (AMD EPYC).", "pydefect, finite-size charge corrections, 11 runs: 2 to 3 s each on 4 vCPUs, summing to 24 s.", "Its runs, timed or not, include those on the perfect crystal, and the semilocal search for the defect's structures."]}}